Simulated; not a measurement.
{"subject": "GaSb with Cd on 3.12% of the Ga sites (5.5×10²⁰ cm⁻³)", "series": ["Dopants on 3.12% of the Ga sites of GaSb (5.5×10²⁰ cm⁻³)", "Cd on Ga in GaSb"], "host": {"name": "GaSb", "space_group": "F-43m", "conventional_vectors_ang": {"a": [0.0, 0.0, -6.105], "b": [0.0, 6.105, 0.0], "c": [6.105, 0.0, 0.0]}, "about": "Its lattice was relaxed beforehand in our DFT code, with r²SCAN+rVV10.", "conduction_edge_at": "Γ", "valence_edge_at": "Γ"}, "cell": {"about": "One neutral dopant in a periodic cell with the undoped lattice, so the dopants form an ordered array, all of them substitutional, with no pairs, clusters or compensating defects. It doesn't show whether so much can be dissolved, or how much of it would be active in a real sample. In particular, one neutral dopant can't form a negative DX centre by taking another's electron.", "formula": "Ga31Sb32Cd", "nearest_dopants_apart_ang": 12.2, "vectors_ang": [[12.209, 0.0, 0.0], [0.0, 12.209, 0.0], [0.0, 0.0, 12.209]]}, "structure": {"method": "r²SCAN in VASP 6.6.1 (our patched build), on a k-mesh of 3×3×3, through Γ, with our own optimiser. PBEsol first relaxed 6 starts with no symmetry in a cell of 64 atoms: the dopant on its site, with its neighbours moved out or in, with a bond broken in either of two ways, and shaken. r²SCAN then relaxed the lowest few there, each with the symmetry that it nearly had, and the best once more with no symmetry and a bond stretched. A form with less symmetry is taken only if it's lower by about 0.03 eV. In r²SCAN, a dopant whose valence differs from the replaced atom's began with a moment, and unless one is given lost it, or was lower without it. A hybrid's own relaxation, which wasn't run, might trap a carrier that this leaves free.", "site": "Ga site, beside 4 Sb", "point_group": "-43m", "keeps_the_site's_symmetry": true, "dopant's_move_ang": 0.0, "bonds_ang": ["Sb 2.732", "Sb 2.732", "Sb 2.732", "Sb 2.732"], "the_replaced_atom's_bonds_ang": ["Sb 2.643", "Sb 2.643", "Sb 2.643", "Sb 2.643"], "atoms_near_the_dopant_ang": ["Cd 0.000 0.000 0.000", "Sb 1.578 -1.578 -1.578", "Sb 1.578 1.578 1.578", "Sb -1.578 -1.578 1.578", "Sb -1.578 1.578 -1.578"]}, "lattice_strain": {"method": "r²SCAN in VASP 6.6.1 (our patched build): the doped cell's stress, less the undoped cell's and corrected for the plane waves' cutoff and the forces left on its atoms, over the host's stiffness. This is the strain that would free the cell, to first order, averaged over the dopant's orientations. It includes the free carriers' own effect. The bands below are at the undoped lattice, and the gap's further change is the undoped host's under this strain, in r²SCAN.", "known_error": "Against measured lattices, for 17 dopants in Si, Ge, diamond, GaAs, GaSb and two oxides, the median error in the strain over the dopants' density was 0.25 Å³, or 9%, with every sign right, which passed our check. In those oxides, Nb's in SrTiO₃ was 1% too large, and Sn's in In₂O₃ 37% too small. It has no layered host.", "mean_linear_strain_percent": 0.155, "linear_strain_over_the_dopants'_density_ang3": 2.82, "gap's_further_change_eV": -0.035}, "bands": {"method": "Each method is a self-consistent run in VASP 6.6.1 (our patched build) on the structure above, with a Gaussian smearing of 0.08 eV and no spin–orbit coupling. Our own script unfolds its orbitals by projecting them on the host's Bloch states. A doped cell's band edge is where most of the weight of the host's edge state has gone, so the dopant's own states may lie in the gap beyond it. Where the dopant splits degenerate states, an edge or valley is the mean of those that fold onto one k-point of the cell. Changes are from the same cell with no dopant, and an edge's own shift is against the mean potential at the cores of the host's atoms beyond the dopant's neighbours. A share on an atom is that of the weight within all the atoms' spheres. Carriers count as free where over half of their orbital (or 35%, if that gives a whole number of them) lies on the host's few states nearest the edge, or nearly all on its nearest dozen, and the edge itself holds some. Two filled orbitals that share one such state evenly count as one. The plane waves reach 430 eV, with the PAW files Cd_GW, Ga_d_GW and Sb_GW. The undoped host's Fermi surface for that many carriers comes from fine k-meshes of its primitive cell, in the same method, at 0 K, and gives the rigid bands' values. The unfolded band's shift and slope at 4 pairs of k-points then give the values with the dopant, and those with the same carriers in a uniform background in its place. Those points lie away from the array's Bragg planes, on HSE06's surface for the nearest of 0.5, 1, 2 or 3 carriers in the cell. An ordered array also slows an orbital just by mixing in the host's states that it folds nearby, as a random alloy wouldn't. So the slope is divided by that which the same mixture of up to 14 of the nearest would have in the rigid bands. The Fermi level and the edges keep the array's repulsion between those states, except among nearly level ones, whose mean is taken. The optical mass is ne²/ε₀ωp², with ωp unscreened, so a measured plasma edge lies lower by about √ε∞. It has no enhancement by phonons. None of these functionals has the carriers' dynamical screening, which narrows a real doped crystal's gap, and only the hybrid has part of their exchange. The absorption edge is the lowest vertical transition that the carriers don't block, whether or not it's allowed, with no excitons or band tails. The band that holds no carriers is taken to shift as its edge does. The array folds host states near the valence edge onto each other, and the dopant's self-consistent potential mixes them. The scattering potential is the root-mean-square matrix element between those that first become nearly level, about 0.30 eV from the edge and 0.52 Å⁻¹ apart, times the cell's volume. Where a second band is nearly level at the same wavevector, the mean includes the element with it too, which may be zero by symmetry. In the Born approximation the rate of scattering between them goes as its square. It isn't a mobility, and says nothing of scattering between other states. It's left out where the dopant mixes them strongly with further levels.", "known_error": "The masses missed our check against measured plasma energies: for 10 pairs of host and dopant, HSE06's median error was 32%, and the meta-GGAs' 19 to 34%. In HSE06, Mo in In₂O₃ got no mass, and counts as a miss. P in Ge was within 1%, Sn in In₂O₃ about 10% too light, C in GaAs 45% too heavy, and Nb in SrTiO₃ 65% too light. Two labs' masses for Al in ZnO themselves differ by a factor of 1.8. The rise of the absorption edge, or of the Fermi level over the valence edge, missed our check: for 10 donors in oxides and GaN, HSE06's was always above the measured one, by a median of 0.24 eV, or 82%, and the meta-GGAs' by 0.23 to 0.29 eV. It had the right order in 39 of the 41 pairs of one lab's samples that differ by over 0.05 eV. The gap's narrowing by carriers missed our check: for Si in β-Ga₂O₃ and Zn in GaAs, HSE06 gave only about 12% of that inferred from measurements, and the meta-GGAs about 5%. In our tests on F in ZnO and Al in Si, a cutoff of 620 eV with finer grids moved the meta-GGAs' change of gap, Fermi level and mass by at most 1%. For Al in 54 atoms of Si, a finer k-mesh moved HSE06's by 3%, 1% and under 1%. The array's shape matters. For 147 dopants in two shapes of cell, scaled to one concentration, r²SCAN's change of gap differed by a median of 0.012 eV (28% of it), and for one in ten by over 0.04 eV, or more than its own size. Between two shapes of cell, for 120 donors and acceptors in r²SCAN, the dopant's effect on the Fermi level differed by a median of 0.006 eV (2% of its depth), and for one in ten by over 0.04 eV (9%). Its effect on the mass differed by under 4% of the mass for nine in ten. ", "r²SCAN, a meta-GGA": {"k_mesh": "5×5×5, through Γ", "spin": "It was run without spin.", "outcome": "Each dopant gives 1 free hole to the host's valence band, or 5.5×10²⁰ cm⁻³.", "gap_change_eV": -0.025, "conduction_edge": {"shift_eV": 0.064, "weight_kept_percent": 95, "on_the_dopant_percent": 0.2}, "valence_edge": {"shift_eV": 0.089, "weight_kept_percent": 96, "on_the_dopant_percent": 1.7}, "next_valleys": [{"band": "conduction", "at": "L", "from_the_edge_when_undoped_eV": 0.194, "change_eV": -0.011}, {"band": "conduction", "at": "0.81 of the way from Γ to X", "from_the_edge_when_undoped_eV": 0.557, "change_eV": -0.01}], "free_holes": {"with_the_dopant": {"fermi_level_below_the_valence_edge_eV": 0.244, "fermi_level_below_the_conduction_edge_eV": 0.725, "absorption_edge's_rise_eV": 0.426, "optical_mass_in_electron_masses": 0.317, "unscreened_plasma_energy_eV": 1.55}, "undoped_in_a_uniform_background": {"gap_change_eV": 0.001, "fermi_level_below_the_valence_edge_eV": 0.253, "absorption_edge's_rise_eV": 0.461, "optical_mass_in_electron_masses": 0.314, "unscreened_plasma_energy_eV": 1.55}, "undoped_with_rigid_bands": {"fermi_level_below_the_valence_edge_eV": 0.254, "absorption_edge's_rise_eV": 0.461, "optical_mass_in_electron_masses": 0.313, "unscreened_plasma_energy_eV": 1.56, "states_at_the_fermi_level_per_eV_cm3": 3.4e+21}, "rigid_bands'_change_with_spin_orbit_coupling": {"fermi_level's_depth_eV": 0.173, "optical_mass_percent": 29}}, "band_at_the_fermi_surface": {"slope_over_the_undoped_band's": 0.99, "at_each_pair_of_k_points": [0.99, 0.99, 0.98, 0.98], "with_only_the_seven_nearest_put_down_to_the_array": 0.97, "with_the_array's_own_slowing": 0.95, "weight_kept_percent": 91, "on_the_dopant_percent": 2.2, "mostly_in_its_shell": "p", "on_the_replaced_atom_when_undoped_percent": 0.7}, "scattering_potential_for_holes_eV_ang3": 78.0}, "TASK, a meta-GGA made for band gaps": {"k_mesh": "5×5×5, through Γ", "spin": "It was run without spin.", "outcome": "Each dopant gives 1 free hole to the host's valence band, or 5.5×10²⁰ cm⁻³.", "gap_change_eV": -0.027, "conduction_edge": {"shift_eV": 0.075, "weight_kept_percent": 95, "on_the_dopant_percent": 0.2}, "valence_edge": {"shift_eV": 0.101, "weight_kept_percent": 96, "on_the_dopant_percent": 1.8}, "next_valleys": [{"band": "conduction", "at": "L", "from_the_edge_when_undoped_eV": 0.225, "change_eV": -0.014}, {"band": "conduction", "at": "0.81 of the way from Γ to X", "from_the_edge_when_undoped_eV": 0.684, "change_eV": -0.022}], "free_holes": {"with_the_dopant": {"fermi_level_below_the_valence_edge_eV": 0.26, "fermi_level_below_the_conduction_edge_eV": 1.125, "absorption_edge's_rise_eV": 0.437, "optical_mass_in_electron_masses": 0.305, "unscreened_plasma_energy_eV": 1.58}, "undoped_in_a_uniform_background": {"gap_change_eV": 0.001, "fermi_level_below_the_valence_edge_eV": 0.272, "absorption_edge's_rise_eV": 0.476, "optical_mass_in_electron_masses": 0.301, "unscreened_plasma_energy_eV": 1.59}, "undoped_with_rigid_bands": {"fermi_level_below_the_valence_edge_eV": 0.272, "absorption_edge's_rise_eV": 0.476, "optical_mass_in_electron_masses": 0.3, "unscreened_plasma_energy_eV": 1.59, "states_at_the_fermi_level_per_eV_cm3": 3.2e+21}}, "band_at_the_fermi_surface": {"slope_over_the_undoped_band's": 0.98, "at_each_pair_of_k_points": [0.99, 0.99, 0.98, 0.98], "with_only_the_seven_nearest_put_down_to_the_array": 0.97, "with_the_array's_own_slowing": 0.94, "weight_kept_percent": 91, "on_the_dopant_percent": 2.3, "mostly_in_its_shell": "p", "on_the_replaced_atom_when_undoped_percent": 0.7}, "scattering_potential_for_holes_eV_ang3": 87.0}, "LAK, a meta-GGA made for gaps and bonding": {"k_mesh": "5×5×5, through Γ", "spin": "It was run without spin.", "outcome": "Each dopant gives 1 free hole to the host's valence band, or 5.5×10²⁰ cm⁻³.", "gap_change_eV": -0.043, "conduction_edge": {"shift_eV": 0.057, "weight_kept_percent": 94, "on_the_dopant_percent": 0.2, "split_between": [{"shift_eV": 0.031, "weight_percent": 84}, {"shift_eV": 0.286, "weight_percent": 9}]}, "valence_edge": {"shift_eV": 0.1, "weight_kept_percent": 96, "on_the_dopant_percent": 1.9}, "next_valleys": [{"band": "conduction", "at": "L", "from_the_edge_when_undoped_eV": 0.126, "change_eV": -0.006}, {"band": "conduction", "at": "0.81 of the way from Γ to X", "from_the_edge_when_undoped_eV": 0.455, "change_eV": -0.002}], "free_holes": {"with_the_dopant": {"fermi_level_below_the_valence_edge_eV": 0.243, "fermi_level_below_the_conduction_edge_eV": 0.962, "absorption_edge's_rise_eV": 0.398, "optical_mass_in_electron_masses": 0.323, "unscreened_plasma_energy_eV": 1.53}, "undoped_in_a_uniform_background": {"gap_change_eV": -0.005, "fermi_level_below_the_valence_edge_eV": 0.254, "absorption_edge's_rise_eV": 0.447, "optical_mass_in_electron_masses": 0.319, "unscreened_plasma_energy_eV": 1.54}, "undoped_with_rigid_bands": {"fermi_level_below_the_valence_edge_eV": 0.255, "absorption_edge's_rise_eV": 0.453, "optical_mass_in_electron_masses": 0.318, "unscreened_plasma_energy_eV": 1.54, "states_at_the_fermi_level_per_eV_cm3": 3.4e+21}}, "band_at_the_fermi_surface": {"slope_over_the_undoped_band's": 0.99, "at_each_pair_of_k_points": [0.99, 0.99, 0.98, 0.98], "with_only_the_seven_nearest_put_down_to_the_array": 0.97, "with_the_array's_own_slowing": 0.94, "weight_kept_percent": 90, "on_the_dopant_percent": 2.5, "mostly_in_its_shell": "p", "on_the_replaced_atom_when_undoped_percent": 0.8}, "scattering_potential_for_holes_eV_ang3": 86.0}, "no_result": {"HSE06": "It wasn't run in this cell."}}, "run_times": ["PBEsol relaxation of a doped cell in VASP, 6 runs (64 atoms): 141 to 234 s each on 16 vCPUs (AMD EPYC).", "r²SCAN relaxation of a doped cell in VASP, 2 runs (64 atoms): 1,205 to 5,845 s each on 32 vCPUs (AMD EPYC, Intel Xeon).", "r²SCAN bands of the doped cell in VASP (64 atoms): 1,326 s on 32 vCPUs (AMD EPYC).", "r²SCAN stress of the doped cell in VASP (64 atoms): 1,802 s on 32 vCPUs (AMD EPYC).", "r²SCAN stress of the undoped cell in VASP (64 atoms): 1,330 s on 32 vCPUs (Intel Xeon).", "r²SCAN bands of the undoped cell in VASP (64 atoms): 1,388 s on 32 vCPUs (AMD EPYC).", "r²SCAN bands of the undoped cell with carriers in a uniform background in VASP (64 atoms): 1,284 s on 32 vCPUs (AMD EPYC).", "TASK bands of the doped cell in VASP (64 atoms): 2,022 s on 32 vCPUs (AMD EPYC).", "TASK bands of the undoped cell in VASP (64 atoms): 1,499 s on 32 vCPUs (AMD EPYC).", "TASK bands of the undoped cell with carriers in a uniform background in VASP (64 atoms): 1,447 s on 32 vCPUs (AMD EPYC).", "LAK bands of the doped cell in VASP (64 atoms): 1,337 s on 32 vCPUs (AMD EPYC).", "LAK bands of the undoped cell in VASP (64 atoms): 1,318 s on 32 vCPUs (Intel Xeon).", "LAK bands of the undoped cell with carriers in a uniform background in VASP (64 atoms): 1,091 s on 32 vCPUs (AMD EPYC)."]}